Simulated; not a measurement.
{"formula": "EuF2", "space_group": "Fm-3m", "property": "relaxed structure and ground state", "method": {"name": "LDA", "program": "dft", "in_general": "The crystal is relaxed with density functional theory in a plane-wave PAW code, using LDA, the local density approximation, with spin. DFT starts from a learned potential's guess (PET-MAD or PET-OMat) where that lies near the starting structure, and from the starting structure too where the guess goes far. A few collinear magnetic orders are tried wherever a moment survives, and the relaxation keeps the starting symmetry unless such an order lowers it. All this is at 0 K, for perfectly ordered crystals, without zero-point energy, spin–orbit coupling, a Hubbard U or long-range dispersion forces.", "caveats": ["The ground state's runs didn't search the filling of the open d or f shell, so a state of lower energy, perhaps with a gap, may have been missed.", "Its PAW files were made for PBE, and in tests two programs' LDA formation energies typically differed by 0.01 eV per atom, and by 0.02 in oxides."]}, "caution": "Some of these results are doubtful; see the notes after them.", "structure": {"cell": {"a": 5.659}, "sites": [["Eu", "4a", 0, 0, 0], ["F", "8c", 0.25, 0.25, 0.25]], "relaxed_in": "LDA", "starting_structure": "a measured one from the Crystallography Open Database", "before_relaxation": {"space_group": "Fm-3m", "cell": {"a": 5.796}, "sites": [["Eu", "4a", 0, 0, 0], ["F", "8c", 0.25, 0.25, 0.25]]}}, "values": {"volume_Å3_per_atom": 15.11, "density_g_per_cm3": 6.96, "formation_energy_eV_per_atom": -4.012, "band_gap_eV": 0.0, "magnetic_order": "ferromagnetic", "net_spin_moment_μB_per_formula_unit": 7.0, "largest_atomic_spin_moment_μB": 6.67}, "measured": ["Measured at an unlisted temperature: a = 5.796 Å (Naturwissenschaften 26, 495, 1938; COD 1010395). Cells that old were often given in kX units, and so may be 0.2% too short. The relaxed volume is 6.9% smaller."], "notes_on_the_results": {"notes": ["Relaxed EuF₂: space group Fm-3m, 3 atoms in the primitive cell, 15.11 Å³ per atom, 6.96 g/cm³", "Neighbours: Eu has 8 F at 2.45 Å [EuF₈ cube]. F has 4 Eu at 2.45 Å.", "Formation energy: −4.012 eV per atom, from bcc Eu (space group Im-3m, antiferromagnetic in LDA) and F₂ molecules.", "Magnetism: undecided, since the lowest states are too close to rank with confidence. One has opposed spins and no net moment, and the results here are for another, which is ferromagnetic, with a net moment of 7.00 μB per formula unit (μ₀M = 1.800 T). The moments within atomic spheres, whose radii are about 0.4 of each atom's shortest bond and so grow with it, are Eu 6.67 μB.", "This is the lowest state found from 12 collinear starts. On the structure relaxed from parallel spins, rougher runs with fewer k-points give the states these energies in meV per Eu, by the share of Eu–Eu pairs that are opposed: parallel, 0; 2/3 at 4.00 Å and none at 5.66 Å, +1.5; half at 4.00 Å and all at 5.66 Å, +1.9; 2/3 at 4.00 Å and 1/3 at 5.66 Å, +2.3. With the full k-points, and relaxed only where that promised a gain, the best other state lies 2.9 meV per Eu higher.", "Band gap (LDA): none, as the valence and conduction bands overlap, by at least 0.10 eV. The density of states at the Fermi level, averaged over about 0.1 eV, is 0.23 per eV per atom. Its spin polarisation is 95%, in favour of the majority spin. It isn't a half-metal: the minority spin has a gap of 7.10 eV, but the Fermi level lies 0.12 eV above it. But LDA puts europium's filled 4f states too high, which often closes a gap, and makes what is said of the two spins unreliable. The electrons here nearly fill whole bands, so the real crystal may well be a semiconductor."], "on_the_method": {"caveats": ["The density of states at the Fermi level, averaged over about 0.1 eV, is 0.23 per eV per atom. Its spin polarisation is 95%, in favour of the majority spin. It isn't a half-metal: the minority spin has a gap of 7.10 eV, but the Fermi level lies 0.12 eV above it. But LDA puts europium's filled 4f states too high, which often closes a gap, and makes what is said of the two spins unreliable."]}}, "run_times": {"this_calculation": ["LDA single point, 16 runs (spin-polarised): from 1 s (3 atoms, 8×8×8 k-mesh, light settings) to 8 s (6 atoms, 108 k-points, light settings) on 4 vCPUs (Intel Xeon), summing to 54 s.", "LDA single point, 2 runs (spin-polarised): 46 s (6 atoms, 3,456 k-points) and 2.6 min (12 atoms, 1,728 k-points) on 16 vCPUs (Intel Xeon).", "LDA relaxation, 3 runs (3 atoms, spin-polarised): from 8 s (9×9×9 k-mesh, 5 steps) to 31 s (6,912 k-points, 4 steps) on 4 vCPUs (Intel Xeon), summing to 60 s.", "LDA single point with band energies, 4 runs (3 atoms, 6,912 k-points, spin-polarised): from 7 s (bands at 7 k-points) to 13 s (bands at 467 k-points) on 4 vCPUs (Intel Xeon), summing to 38 s.", "Together these used 65 vCPU-minutes."]}}